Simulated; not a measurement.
{"formula": "CeRhSi", "space_group": "Pnma", "property": "refractive index and optical absorption", "method": {"name": "r²SCAN by independent particles, moved to HSE06's gap, without excitons, local fields, phonons or spin–orbit coupling", "program": "dft", "known_error": "We have no test on magnets, and in our tests on 54 other crystals with direct gaps over 1.2 eV, it missed the refractive index measured below the gap by 3% on average."}, "notes": ["In a magnet one shift for all transitions is crude, and those within an ion's own shell, which colour many such crystals, are missing. r²SCAN misplaces the f levels of Ce, so the transitions from or to them are unreliable.", "Spin–orbit coupling, which is left out, splits a partly filled f shell, and may change the gap and this spectrum markedly.", "The onsets share the error of HSE06's gap. We have no test on such magnets, and in our tests on 44 magnetic insulators of 3d metals HSE06 missed the measured gap by 0.7 eV on average.", "Coordinates of k are in the reciprocal axes of the conventional cell.", "The remaining notes are on the crystal's structure and ground state.", "r²SCAN leaves the 4f electron of trivalent Ce at the Fermi level, which can make an insulator a metal. A partly filled 4f shell has several states in r²SCAN, and a calculation can end in one that is up to 0.1 eV per atom above the lowest.", "In our tests on intermetallic compounds and pnictides of trivalent Ce, HSE06 closed so narrow a gap in about half, and widened it in most others. So the gap in r²SCAN can be too wide as well as too narrow, and the crystal may be a metal.", "r²SCAN can choose the wrong magnetic order, or give one to a crystal that really has none."], "caution": "The crystal's structure or ground state is in some doubt; see the notes after the results.", "structure": {"cell": {"a": 7.407, "b": 4.365, "c": 6.85}, "sites": [["Ce", "4c", 0.0118, 0.25, 0.1612], ["Rh", "4c", 0.367, 0.25, 0.9284], ["Si", "4c", 0.1922, 0.25, 0.6129]], "relaxed_in": "r²SCAN", "starting_structure": "a calculated one from the Alexandria database"}, "values": {"refractive_index_at_long_wavelengths": 7.85, "electronic_permittivity": 61.7, "refractive_index_at_589_nm": 3.61, "refractive_index_at_589_nm_by_polarisation": {"along a": 3.05, "along b": 4.12, "along c": 3.62}, "birefringence_at_long_wavelengths": 0.824, "birefringence_at_589_nm": 1.069, "abbe_number": null, "onset_of_direct_absorption_at_1_per_μm_eV": 0.36, "onset_above_band_gap_eV": 0.08, "onset_of_direct_absorption_at_10_per_μm_eV": 0.4, "direct_absorption_at_589_nm_per_μm": 60, "efficiency_of_an_ideal_solar_cell_0.5_μm_thick_by_direct_absorption_percent": 4.0}, "ground_state": {"method": "r²SCAN", "program": "dft", "energy_above_hull_meV_per_atom": 2, "magnetic_order": "antiferromagnetic", "kind_of_order_is_decided_in_this_method": false}, "notes_on_the_results": {"notes": ["Every transition is moved up by 0.16 eV, which makes the least direct gap 0.36 eV, as in HSE06. The band gap in HSE06 is 0.28 eV, and without phonons nothing is absorbed between the two.", "The transition across r²SCAN's least direct gap, at a point near k = (0.33, 0.43, 0.15), is weak: its Kane energy 2|p|²/m is 0.05 eV, as a mean over polarisations (0.02 along a, 0.08 along b and 0.05 along c). No transition at that point up to 3.0 eV higher has a mean Kane energy of 1 eV. But absorption is strong just above that gap, so the transition across the least direct gap doesn't describe the edge.", "Up to 7 eV, the mean ε₂, smoothed by 0.1 eV, has a peak of 54 at 0.5 eV.", "Light of 589 nm lies above the direct gap, so the index there is the real part of a complex one, which we haven't tested and which can change fast with the wavelength. The mean index doesn't rise from 656 nm to 486, where it is 3.78 and 3.28, so it has no Abbe number.", "Sunlight (AM1.5G) offers 69.0 mA/cm² above the band gap of 0.28 eV, of which a film 500 nm thick on a mirror, with no reflection at its front, absorbs 67.4 by direct transitions. With only the radiative loss of a perfect absorber with that gap, a film's efficiency would be 4.0%.", "The remaining notes are on the crystal's structure and ground state.", "The magnetic order is undecided, since the states that were compared may fill their orbitals differently."]}, "run_times": {"this_property": ["HSE06 single point with band energies, 6 runs (12 atoms, 45 k-points, spin-polarised): from 8.8 min (bands at 13 k-points) to 19 min (bands at 27 k-points) on 16 vCPUs, summing to 94 min.", "PBEsol+U single point, 2 runs (12 atoms, 18 k-points, spin-polarised): 37 to 67 s each on 4 vCPUs (AMD EPYC).", "PBEsol+U search for the lowest filling of the orbitals (12 atoms, 18 k-points, spin-polarised, light settings): 54 s on 4 vCPUs (AMD EPYC).", "r²SCAN single point with independent-particle optics, 2 runs (12 atoms, 168 k-points, spin-polarised): 3.6 min (1 k-point for the optics, 83 empty bands) and 36 min (112 empty bands, k·p interpolation between the k-points) on 4 vCPUs (AMD EPYC).", "Together these used 28 vCPU-hours."]}}